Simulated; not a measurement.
{"material": "amorphous Hf₀.₆Sc₀.₄O₁.₅₄N₀.₁₇ on GaN", "family": "amorphous insulators on GaN and silicon carbide", "design": {"channel": "GaN", "host": "Hf", "guest": "Sc", "share": 0.4, "nitrogen": 0.1}, "what": "one cell of amorphous Hf₀.₆Sc₀.₄O₁.₅₄N₀.₁₇", "formula": "Hf23Sc15N7O58", "method": "Quenched from the melt with the learned potential PET-MAD, which also gave the vibrations, and relaxed with its cell in r²SCAN (our DFT code). The gap with vibrations is from one snapshot, so its difference from the gap at rest is noisy. A gap is at Γ. It passes over one filled level for every 20 anions, and up to as many empty ones that are spread over fewer than ten atoms. The optical permittivity is from r²SCAN in VASP.", "check_against_measurements": {"summary": "Barriers for holes were compared with 18 photoemission values from three groups, mostly of simple oxides on GaN. A change of insulator within one group's values was 0.63 eV off, against 1.03 eV for predicting no change, but among the metal oxides alone it was hardly better than predicting no change. Barriers for electrons failed the same check (1.6 eV off, no better than no change), and oxynitrides, the interface's own dipole and the other properties are unchecked.", "properties": {"barrier for holes": {"bar": "missed, with an error in a change of 0.63 eV, where 0.5 was allowed and predicting no change gives 1.03", "least_change_taken_as_resolved": "0.65 eV"}}, "failed": {"barrier for electrons": "an error in a change of 1.63 eV, against a bar of 0.50 and 1.60 for predicting no change"}}, "known_limit": "Against 12 measured cases on GaN and SiC, ten of this method's conduction edges were within about 0.8 eV, as often high as low. MgO's was about 3 eV too low, and that of an oxide of Al and Ti 1.5 eV too high. So a change in the barrier for electrons between insulators was no better than predicting none.", "caveats": ["By our own rule, a cell is partly crystallised if its cations' strongest Bragg peak is over half a perfect crystal's. Glassy ones have 0.15 to 0.4 of it, and some lie between.", "The hybrid's gaps of these glasses can miss those of real films by about 2 eV either way. Silica's is 9.9 eV against a measured 8.9 (Afanas'ev and Stesmans, 2000), and MgO's barriers on GaN are 2.3 eV for holes and 0.1 for electrons, against a measured 1.2 and 2.8 (Supardan and colleagues, 2019)."], "quench_ps": 14.1, "partly_crystallised": true, "density_g_cm3": 7.109, "optical_permittivity_zz": 4.379, "gap_ev": {"r2scan": 3.681, "hse06": 4.623, "dielectric_dependent_pbe0": 5.194, "dielectric_dependent_pbe0_with_vibrations": 5.024}, "cations": {"Hf": {"anions_around": 6.174, "median_bond_angstrom": 2.111}, "Sc": {"anions_around": 5.8, "median_bond_angstrom": 2.103}}, "largest_force_left_ev_angstrom": 0.031, "structure_from_learned_potential": {"lattice_angstrom": [[11.056, 0.0, 0.0], [0.0, 11.056, 0.0], [0.0, 0.0, 11.056]], "sites_fractional": [["Hf", 0.7106, 0.8055, 0.4886], ["O", 0.2245, 0.5843, 0.0917], ["Hf", 0.3437, 0.4277, 0.1136], ["Sc", 0.0519, 0.659, 0.0941], ["Hf", 0.4891, 0.8084, 0.2312], ["Sc", 0.9613, 0.8461, 0.6329], ["O", 0.5469, 0.4248, 0.3712], ["O", 0.0611, 0.2451, 0.805], ["N", 0.5387, 0.1352, 0.6002], ["O", 0.8337, 0.2214, 0.7452], ["O", 0.4308, 0.278, 0.7814], ["O", 0.748, 0.4257, 0.2525], ["Hf", 0.219, 0.5424, 0.9111], ["O", 0.7739, 0.9461, 0.1286], ["Hf", 0.4953, 0.042, 0.4409], ["O", 0.1544, 0.8507, 0.2943], ["O", 0.6619, 0.1673, 0.1258], ["Hf", 0.6211, 0.5773, 0.2748], ["O", 0.433, 0.8692, 0.4068], ["Sc", 0.0814, 0.4191, 0.3519], ["Hf", 0.4422, 0.0788, 0.136], ["Hf", 0.2008, 0.931, 0.1376], ["O", 0.2626, 0.1055, 0.1957], ["O", 0.6645, 0.7553, 0.3225], ["O", 0.1192, 0.8166, 0.0222], ["O", 0.5492, 0.4633, 0.1302], ["Sc", 0.7364, 0.0532, 0.2678], ["O", 0.462, 0.1756, 0.319], ["O", 0.4016, 0.5168, 0.952], ["Sc", 0.8985, 0.5821, 0.5591], ["O", 0.6663, 0.3781, 0.6083], ["Hf", 0.6268, 0.566, 0.6635], ["O", 0.925, 0.7559, 0.1904], ["Sc", 0.1773, 0.0357, 0.6532], ["Sc", 0.0009, 0.1221, 0.4334], ["Hf", 0.994, 0.919, 0.927], ["O", 0.9367, 0.4752, 0.7102], ["O", 0.3071, 0.6839, 0.525], ["O", 0.9103, 0.0166, 0.3188], ["Hf", 0.4713, 0.0852, 0.7822], ["Hf", 0.3761, 0.5081, 0.4368], ["O", 0.6749, 0.9801, 0.4491], ["Hf", 0.8739, 0.4245, 0.1179], ["O", 0.9523, 0.2581, 0.0967], ["N", 0.9346, 0.4144, 0.4724], ["Hf", 0.5664, 0.5811, 0.9671], ["O", 0.0966, 0.0528, 0.0333], ["O", 0.5811, 0.7458, 0.5973], ["O", 0.3008, 0.0571, 0.4662], ["N", 0.5941, 0.6961, 0.1138], ["Sc", 0.9744, 0.8518, 0.3335], ["Hf", 0.4872, 0.3214, 0.6194], ["O", 0.5593, 0.9824, 0.2457], ["O", 0.2826, 0.4025, 0.2851], ["N", 0.3736, 0.8976, 0.1207], ["O", 0.6596, 0.0464, 0.7963], ["O", 0.0974, 0.1926, 0.5743], ["Sc", 0.6875, 0.0349, 0.9841], ["O", 0.4789, 0.9061, 0.744], ["O", 0.0102, 0.5, 0.2036], ["O", 0.2038, 0.4407, 0.7534], ["Sc", 0.2446, 0.2748, 0.8308], ["Hf", 0.772, 0.7746, 0.0718], ["O", 0.8024, 0.5814, 0.0482], ["N", 0.2198, 0.3428, 0.0032], ["O", 0.7215, 0.5669, 0.4758], ["O", 0.6967, 0.2196, 0.3536], ["O", 0.8668, 0.0543, 0.9334], ["O", 0.2715, 0.6688, 0.7817], ["Hf", 0.92, 0.225, 0.908], ["O", 0.7876, 0.9126, 0.6423], ["Hf", 0.5826, 0.2997, 0.2263], ["Hf", 0.8651, 0.5752, 0.8567], ["O", 0.0462, 0.6818, 0.6248], ["Hf", 0.755, 0.3667, 0.4456], ["N", 0.8849, 0.7686, 0.9153], ["Hf", 0.1909, 0.5816, 0.6347], ["O", 0.855, 0.1963, 0.5224], ["O", 0.6582, 0.8606, 0.9485], ["O", 0.5355, 0.683, 0.8088], ["Sc", 0.2579, 0.8668, 0.4562], ["O", 0.187, 0.496, 0.4762], ["O", 0.2725, 0.8805, 0.6344], ["Sc", 0.2836, 0.2155, 0.3691], ["O", 0.0401, 0.5696, 0.9331], ["O", 0.0992, 0.2366, 0.3171], ["O", 0.0581, 0.9477, 0.5075], ["O", 0.793, 0.6665, 0.6938], ["Sc", 0.7292, 0.0977, 0.6348], ["O", 0.858, 0.3929, 0.9369], ["N", 0.4548, 0.5174, 0.6102], ["Hf", 0.4038, 0.7534, 0.6816], ["O", 0.3558, 0.3214, 0.4984], ["O", 0.497, 0.077, 0.9645], ["Hf", 0.9636, 0.3017, 0.6433], ["O", 0.0471, 0.9475, 0.7595], ["O", 0.8881, 0.762, 0.4697], ["O", 0.4473, 0.6315, 0.3105], ["Sc", 0.1289, 0.2138, 0.1176], ["O", 0.4338, 0.2673, 0.1185], ["O", 0.6818, 0.5145, 0.8387], ["Sc", 0.6563, 0.8469, 0.7758], ["O", 0.2839, 0.0976, 0.7821]]}, "structure_after_r2scan": {"lattice_angstrom": [[11.255, 0.072, 0.094], [0.072, 10.984, -0.008], [0.094, -0.008, 10.97]], "sites_fractional": [["Hf", 0.7121, 0.8059, 0.4864], ["O", 0.2166, 0.5819, 0.091], ["Hf", 0.3429, 0.4267, 0.1116], ["Sc", 0.0403, 0.6562, 0.088], ["Hf", 0.4929, 0.8087, 0.2312], ["Sc", 0.9567, 0.8494, 0.6338], ["O", 0.5449, 0.4252, 0.3721], ["O", 0.0583, 0.2444, 0.8078], ["N", 0.5378, 0.1362, 0.6005], ["O", 0.8341, 0.2199, 0.7477], ["O", 0.4268, 0.2779, 0.7824], ["O", 0.7464, 0.4242, 0.2546], ["Hf", 0.2193, 0.5433, 0.9108], ["O", 0.7685, 0.9454, 0.1298], ["Hf", 0.4949, 0.0433, 0.4416], ["O", 0.157, 0.8551, 0.2951], ["O", 0.6662, 0.1698, 0.1247], ["Hf", 0.6195, 0.575, 0.2742], ["O", 0.4383, 0.8673, 0.4118], ["Sc", 0.0827, 0.4205, 0.3535], ["Hf", 0.4391, 0.0779, 0.1372], ["Hf", 0.2038, 0.9264, 0.1341], ["O", 0.2631, 0.1041, 0.1936], ["O", 0.6649, 0.7519, 0.3219], ["O", 0.122, 0.8126, 0.0208], ["O", 0.5512, 0.4635, 0.1282], ["Sc", 0.7359, 0.0551, 0.2695], ["O", 0.4594, 0.177, 0.3186], ["O", 0.3989, 0.5205, 0.954], ["Sc", 0.8971, 0.5835, 0.5582], ["O", 0.6649, 0.3751, 0.6121], ["Hf", 0.629, 0.5655, 0.6651], ["O", 0.9288, 0.7663, 0.1908], ["Sc", 0.1761, 0.0333, 0.6526], ["Sc", 0.0007, 0.1233, 0.4317], ["Hf", 0.9968, 0.9178, 0.929], ["O", 0.9382, 0.4753, 0.709], ["O", 0.3056, 0.6813, 0.5219], ["O", 0.9082, 0.0196, 0.3186], ["Hf", 0.4678, 0.0849, 0.7833], ["Hf", 0.3751, 0.5103, 0.4374], ["O", 0.6735, 0.9805, 0.4469], ["Hf", 0.8761, 0.4213, 0.124], ["O", 0.9551, 0.2553, 0.0983], ["N", 0.933, 0.4134, 0.4705], ["Hf", 0.5602, 0.5847, 0.9654], ["O", 0.0977, 0.0503, 0.0347], ["O", 0.5849, 0.7467, 0.5965], ["O", 0.3029, 0.0577, 0.4666], ["N", 0.6001, 0.6943, 0.1123], ["Sc", 0.979, 0.8558, 0.336], ["Hf", 0.4854, 0.3241, 0.6205], ["O", 0.5576, 0.9837, 0.2452], ["O", 0.2849, 0.4018, 0.286], ["N", 0.3764, 0.8944, 0.1221], ["O", 0.655, 0.0462, 0.7952], ["O", 0.0952, 0.1924, 0.5735], ["Sc", 0.6871, 0.0339, 0.9828], ["O", 0.4745, 0.9056, 0.741], ["O", 0.0115, 0.4967, 0.2049], ["O", 0.2032, 0.4412, 0.75], ["Sc", 0.2398, 0.2747, 0.8264], ["Hf", 0.7753, 0.7744, 0.0739], ["O", 0.83, 0.5868, 0.0587], ["N", 0.2218, 0.3418, 0.0024], ["O", 0.7229, 0.5644, 0.4808], ["O", 0.6896, 0.2191, 0.3578], ["O", 0.8666, 0.0516, 0.9358], ["O", 0.2718, 0.6684, 0.7776], ["Hf", 0.9184, 0.223, 0.9104], ["O", 0.7843, 0.9142, 0.6405], ["Hf", 0.5803, 0.2996, 0.2252], ["Hf", 0.8688, 0.5753, 0.8581], ["O", 0.0408, 0.6844, 0.6245], ["Hf", 0.7545, 0.3645, 0.4476], ["N", 0.8929, 0.7676, 0.9185], ["Hf", 0.1842, 0.5852, 0.6352], ["O", 0.8547, 0.1974, 0.5215], ["O", 0.6662, 0.8557, 0.944], ["O", 0.5316, 0.6827, 0.8059], ["Sc", 0.2636, 0.8671, 0.4516], ["O", 0.1862, 0.4969, 0.4775], ["O", 0.2712, 0.8783, 0.631], ["Sc", 0.2843, 0.2181, 0.3713], ["O", 0.0432, 0.5676, 0.9227], ["O", 0.1022, 0.237, 0.3171], ["O", 0.0547, 0.9501, 0.5068], ["O", 0.7921, 0.6667, 0.6965], ["Sc", 0.7263, 0.1011, 0.6342], ["O", 0.8573, 0.3929, 0.9417], ["N", 0.4596, 0.5214, 0.6094], ["Hf", 0.4038, 0.7494, 0.6763], ["O", 0.3557, 0.3234, 0.5017], ["O", 0.4979, 0.0731, 0.966], ["Hf", 0.9618, 0.3005, 0.6441], ["O", 0.0469, 0.9459, 0.7589], ["O", 0.8872, 0.7625, 0.468], ["O", 0.4481, 0.6326, 0.3089], ["Sc", 0.1293, 0.212, 0.1178], ["O", 0.4355, 0.2678, 0.1166], ["O", 0.685, 0.5202, 0.8476], ["Sc", 0.6496, 0.8491, 0.7704], ["O", 0.283, 0.0967, 0.7789]]}, "run_times": ["r²SCAN and HSE06 on the channel's crystal in our DFT code (4 atoms): 11 s on 16 vCPUs (Intel Xeon).", "melt, quench and vibrations of the glass with PET-MAD, 6 runs (103 atoms): 2,194 to 2,253 s each on 4 vCPUs (AMD EPYC).", "r²SCAN relaxation of the glass in our DFT code, 6 runs (103 atoms): 205 to 877 s each on 16 vCPUs (AMD EPYC, Intel Xeon).", "levels of the glass in our DFT code, once with HSE06 and twice with dielectric-dependent PBE0, 6 runs (103 atoms): 494 to 737 s each on 16 vCPUs (AMD EPYC, Intel Xeon).", "melt and quench of the insulator on the channel with PET-MAD, 10 runs (285 atoms): 763 to 2,072 s each on 16 vCPUs (AMD EPYC, Intel Xeon).", "r²SCAN relaxation of the stack in our DFT code, 10 runs (375 atoms): 367 to 863 s each on 16 vCPUs (AMD EPYC, Intel Xeon)."]}